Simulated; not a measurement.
{"formula": "NdB6", "space_group": "Pm-3m", "property": "the elastic constants, and the bulk, shear and Young's moduli", "method": {"name": "small strains, starting from the crystal as relaxed in rev-vdW-DF2", "program": "VASP 6.6.1", "run_in": "rev-vdW-DF2", "as_run": ["VASP strained the relaxed crystal, in rev-vdW-DF2."], "in_general": "The cell is strained slightly along each independent direction, its atoms are relaxed, and the elastic constants are read from the stresses, in the ground state's own method and magnetic order. The moduli are Hill's means for a dense polycrystal at 0 K. They say how a perfect crystal gives at first, and nothing of when it yields or breaks. Our DFT code, VASP or ABINIT gives the forces and stresses, and our own scripts fit the constants to them. Outside our DFT code they also relax the atoms, and they correct VASP's stress for its cutoff.", "caveats": ["Our PAW files hold the 4f electrons of Nd in the core, as those of a trivalent ion, so its 4f moments and levels are left out unless a method treats that shell by name."]}, "notes": ["VASP strained the relaxed crystal, in rev-vdW-DF2."], "caution": "Some of these results are doubtful; see the notes after them.", "values": {"bulk_modulus_in_GPa": 178, "shear_modulus_in_GPa": 110, "Young's_modulus_in_GPa": 274}, "structure": {"cell": {"a": 4.123}, "sites": [["Nd", "1a", 0, 0, 0], ["B", "6f", 0.1993, 0.5, 0.5]], "relaxed_in": "rev-vdW-DF2", "starting_structure": "a measured one from the Crystallography Open Database"}, "notes_on_the_results": {"notes": ["Elastic constants in GPa (atoms relaxed under strains of about 2%): C₁₁ = 469, C₁₂ = 32.3, C₄₄ = 67.1.", "A polycrystal, by Hill's mean: bulk modulus 178 GPa, shear modulus 110 GPa, Young's modulus 274 GPa, Poisson's ratio 0.24. The crystal is so anisotropic that the mean is only a rough guide, since Reuss's and Voigt's bounds put the shear modulus between 92.8 and 128 GPa."]}, "run_times": {"this_calculation": ["The learned potential PET-OMat, finite-difference Hessian to precondition DFT's relaxation, 2 runs (7 atoms): 11 s each on 4 vCPUs (AMD EPYC).", "VASP, rev-vdW-DF2 relaxation in a fixed cell for the elastic constants, 2 runs (7 atoms, 17×17×17 k-mesh, 3 steps): 3.5 to 5.1 min each on 16 vCPUs (Intel Xeon).", "Together these used 2.3 vCPU-hours."]}}